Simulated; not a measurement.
{"formula": "ScHf7Zr2", "space_group": "Cmmm", "property": "optical response and colour of a metal", "method": {"name": "r²SCAN", "program": "dft", "known_error": "In our tests on 21 metals, its reflectance near 633 nm missed the measured one by 4 percentage points in the median, but by 19 to 28 in copper, TiN and AuAl₂, and in an earlier test by 38 in VN."}, "notes": ["The spectrum is that of independent particles, without local fields or spin–orbit coupling. The free electrons' damping isn't calculated, but taken as 0.1 eV. The transitions between bands are smeared by 0.1 eV, and their lifetimes, which would smooth peaks and dips, are left out.", "A reflectance is a flat surface's at normal incidence, and the colour is that of its mirror reflection in daylight. They and ε are means over polarisations. The film is free-standing and has that mean ε, and the sunlight is AM1.5G. The sphere is far smaller than the wavelength, and a value for a range is a mean over photon energy.", "The lowest plasmon is taken as the first energy at which ε₁ rises through zero with an ε₂ under 2, or under 5 if that zero is sharp. The strongest peak of energy loss can lie far higher. Over 8 eV ε₁ often grazes zero, so the plasmon can be many eV wide, and another zero could have counted. Its energy hasn't been tested against measurement."], "values": {"unscreened_plasma_energy_of_free_electrons_eV": 3.0, "polarisation_of_plasmon_and_onset": "none, as they are those of the mean ε", "lowest_plasmon_eV": 16.31, "interband_onset_eV": null, "reflectance_percent": {"450 nm": 51, "550 nm": 55, "633 nm": 55, "650 nm": 56}, "permittivity_at_633_nm": {"ε1": -0.5, "ε2": 21}, "interband_ε2": {"0.5 eV": 81, "0.75 eV": 49, "1 eV": 37, "1.25 eV": 27, "1.5 eV": 26, "2 eV": 21, "3 eV": 15, "5 eV": 7.3}, "plasmonic_quality_−ε1/ε2_at_633_nm": 0.02, "colour_CIELAB": {"L*": 79, "a*": 0, "b*": 3, "C*": 3}, "sunlight_absorbed_by_an_opaque_piece_percent": 41, "daylight_through_a_10_nm_film_percent": 23, "width_of_hyperbolic_range_eV": 0.0, "absorption_of_a_small_sphere_in_water_um2_per_um3": {"400 to 700 nm": 14, "700 to 1350 nm": 5.2}, "mean_interband_ε2_from_800_to_2500_nm": 40}, "structure": {"cell": {"a": 4.897, "b": 14.803, "c": 6.212}, "sites": [["Sc", "2a", 0, 0, 0], ["Hf", "2d", 0, 0, 0.5], ["Hf", "4i", 0, 0.2047, 0], ["Hf", "8n", 0, 0.3954, 0.2531], ["Zr", "4j", 0, 0.1998, 0.5]], "relaxed_in": "r²SCAN", "starting_structure": "a calculated one from the Alexandria database"}, "ground_state": {"method": "r²SCAN", "program": "dft", "energy_above_hull_meV_per_atom": 73, "magnetic_order": "none"}, "notes_on_the_results": {"notes": ["The mean ε₁ first rises through zero at 1.40 eV, but with an ε₂ of 25 that is too damped to count as a plasmon. The lowest zero that is sharp, or has little loss, is the plasmon at 16.31 eV.", "The mean ε₂ of the transitions between bands is already over 1 at 0.3 eV, the lowest energy that is looked at, so no onset is given. A clear window, in which it stays under 1 just above the plasmon, is looked for only where the plasmon lies under 5 eV.", "At 633 nm, by axis, ε is −4.8 + 22i along a, −3.5 + 23i along b and 6.8 + 18i along c. Depending on the polarisation, it reflects 60% along a, 59% along b and 47% along c, a contrast of 12 points by the unrounded values.", "The absorption of a small sphere of it in water has no strong, clear peak between 0.5 and 5 eV, but rises to 73 μm² per μm³ by 5 eV. The sphere's plasmon needs ε₁ near −3.5 and a small ε₂.", "From 1.28 eV to 2.58 eV, ε₁ is negative for one polarisation and positive for another, and that is the widest of several such stretches. But to count as hyperbolic it has to be larger in size than ε₂ in both, and no such range is 0.05 eV wide. Within that stretch it comes nearest at 2.13 eV, where ε is −6.2 + 20i along a, −3.2 + 20i along b and 6.4 + 20i along c."]}, "run_times": {"this_property": ["r²SCAN single point with independent-particle optics (10 atoms, 270 k-points, 135-point k-mesh for the optics, 224 bands, k·p interpolation between the k-points): 2.9 min on 4 vCPUs (Intel Xeon)."]}}